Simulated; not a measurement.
{"formula": "SrLu2F8", "space_group": "C2/m", "property": "spin–orbit splittings at the band edges", "method": {"name": "r²SCAN with spin–orbit coupling", "program": "dft", "known_error": "In our tests on 11 semiconductors with no atom heavier than tellurium, r²SCAN's split-off energies were typically 5% under the measured ones (in Carrier and Wei, arXiv:cond-mat/0403409), while its gaps are usually too narrow, and its spin splittings have had only one test against measurement (Sakano et al., arXiv:1205.3005)."}, "notes": ["The bands, and so the gap, were made self-consistent with spin–orbit coupling, with no atom moved.", "The crystal has an inversion, which with time reversal keeps every level twofold, so no band's spins are split.", "r²SCAN puts lutetium's filled 4f level too high, so it may form the valence top here or mix into it, where a real crystal's doesn't.", "Coordinates of k are in the reciprocal axes of the conventional cell.", "The remaining notes are on the crystal's structure and ground state.", "r²SCAN puts Lu's filled 4f levels above fluorine's 2p band, so a fluoride's gap can be too narrow in r²SCAN. In our tests two Lu fluorides' gaps lay 1.2 to 1.3 eV under those with Y in place of Lu, against 0.2 to 0.3 in HSE06.", "The gap of a halide in r²SCAN is typically 25 to 35% too narrow, by our tests."], "values": {"r²SCAN_gap_without_the_coupling_eV": 7.46, "r²SCAN_gap_with_the_coupling_eV": 6.98, "valence_top_at": "zone-boundary point k = (0, 1, 0)", "conduction_bottom_at": "Γ", "valence_spin_splitting_meV": 0, "valence_spin_splitting_coefficient_α_eV_Å": 0, "conduction_spin_splitting_meV": 0, "conduction_spin_splitting_coefficient_α_eV_Å": 0}, "structure": {"cell": {"a": 6.796, "b": 10.099, "c": 4.153, "beta": 101.27}, "sites": [["Sr", "2a", 0, 0, 0], ["Lu", "4h", 0, 0.3224, 0.5], ["F", "4g", 0, 0.2509, 0], ["F", "4i", 0.3833, 0, 0.2103], ["F", "8j", 0.1888, 0.1363, 0.5709]], "relaxed_in": "r²SCAN", "starting_structure": "a calculated one, made by putting other elements into a structure from the Materials Project or the Crystallography Open Database and relaxing it with the learned potential PET-OMat"}, "ground_state": {"method": "r²SCAN", "program": "dft", "energy_above_hull_meV_per_atom": 10, "magnetic_order": "none"}, "notes_on_the_results": {"notes": ["Without the coupling, neither edge is a threefold level that lies clear of the other bands, so no split-off energy is given."]}, "run_times": {"this_property": ["r²SCAN+SOC single point with band energies (11 atoms, 80 k-points, with a search for the band edges over many further k-points): 13 s on 16 vCPUs (Intel Xeon)."]}}